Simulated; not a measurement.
{"formula": "CaPdPb", "space_group": "P-62m", "property": "band gap", "method": {"name": "HSE06, without phonons or spin–orbit coupling", "program": "dft", "known_error": "In our tests HSE06 closed several narrow gaps, of up to 0.3 eV, and an optical one of 0.75 eV. A zero can also be false where the real crystal has a lower symmetry."}, "notes": ["The remaining notes are on the crystal's structure and ground state.", "A real form can lie above another if it is made at high pressure or temperature. DFT can also misrank two forms, as r²SCAN puts rutile above anatase, and hcp Co above bcc."], "caution": "The crystal's structure or ground state is in some doubt; see the notes after the results.", "values": {"band_gap_eV": 0.0, "band_gap_with_spin_orbit_eV": null}, "structure": {"cell": {"a": 7.925, "c": 3.842}, "sites": [["Ca", "3f", 0.3977, 0, 0], ["Pd", "1a", 0, 0, 0], ["Pd", "2d", "1/3", "2/3", 0.5], ["Pb", "3g", 0.7283, 0, 0.5]], "relaxed_in": "r²SCAN", "starting_structure": "a measured one from the Crystallography Open Database"}, "ground_state": {"method": "r²SCAN", "program": "dft", "energy_above_hull_meV_per_atom": 6, "band_gap_eV": 0.0, "band_gap_with_spin_orbit_eV": 0.0, "magnetic_order": "none"}, "notes_on_the_results": {"notes": ["HSE06 with spin–orbit coupling wasn't run, since so plain a metal would have no gap with it either.", "The remaining notes are on the crystal's structure and ground state.", "The crystal lies 6 meV per atom above another structure of this formula, one from the Materials Project in space group Pnma."]}, "run_times": {"this_property": ["HSE06 single point with band energies (9 atoms, 112 k-points, bands at 4 k-points): 43 s on 16 vCPUs (AMD EPYC)."]}}